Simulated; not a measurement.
{"formula": "ScInSn2", "space_group": "P4/mmm", "property": "optical response and colour of a metal", "method": {"name": "r²SCAN", "program": "dft", "known_error": "In our tests on 21 metals, its reflectance near 633 nm missed the measured one by 4 percentage points in the median, but by 19 to 28 in copper, TiN and AuAl₂, and in an earlier test by 38 in VN."}, "notes": ["The spectrum is that of independent particles, without local fields or spin–orbit coupling. The free electrons' damping isn't calculated, but taken as 0.1 eV. The transitions between bands are smeared by 0.1 eV, and their lifetimes, which would smooth peaks and dips, are left out.", "A reflectance is a flat surface's at normal incidence, and the colour is that of its mirror reflection in daylight. They and ε are means over polarisations. The film is free-standing and has that mean ε, and the sunlight is AM1.5G. The sphere is far smaller than the wavelength, and a value for a range is a mean over photon energy. The dip is the lowest clear local minimum from 390 to 750 nm, and its place is only rough.", "The lowest plasmon is taken as the first energy at which ε₁ rises through zero with an ε₂ under 2, or under 5 if that zero is sharp. The strongest peak of energy loss can lie far higher. Over 8 eV ε₁ often grazes zero, so the plasmon can be many eV wide, and another zero could have counted. Its energy hasn't been tested against measurement.", "The remaining notes are on the crystal's structure and ground state.", "r²SCAN puts grey tin, the reference for Sn, about 0.1 eV per atom too far below white tin, the metal (against the real difference in Mehl et al., arXiv:2010.07168). So a metal's formation energy can be about 0.1 eV too high for each Sn atom, as our fit to measured intermetallics also finds, with a wide scatter. That changes its energy above the hull only where elemental Sn is a competing phase."], "structure": {"cell": {"a": 3.996, "c": 6.15}, "sites": [["Sc", "1a", 0, 0, 0], ["In", "1b", 0, 0, 0.5], ["Sn", "2h", 0.5, 0.5, 0.2364]], "relaxed_in": "r²SCAN", "starting_structure": "a calculated one from the Alexandria database"}, "values": {"unscreened_plasma_energy_of_free_electrons_eV": 5.85, "least_unscreened_plasma_energy_over_polarisations_eV": 5.8, "polarisation_of_plasmon_and_onset": "none, as they are those of the mean ε", "lowest_plasmon_eV": 13.35, "interband_onset_eV": null, "reflectance_percent": {"450 nm": 54, "550 nm": 64, "633 nm": 70, "650 nm": 70}, "permittivity_at_633_nm": {"ε1": -14, "ε2": 18}, "dip_in_reflectance": {"wavelength_nm": 420, "reflectance_percent": 51}, "interband_ε2": {"0.5 eV": 101, "0.75 eV": 99, "1 eV": 53, "1.25 eV": 35, "1.5 eV": 27, "2 eV": 17, "3 eV": 15, "5 eV": 6.0}, "plasmonic_quality_−ε1/ε2_at_633_nm": 0.77, "colour_CIELAB": {"L*": 84, "a*": 1, "b*": 9, "C*": 9}, "sunlight_absorbed_by_an_opaque_piece_percent": 29, "daylight_through_a_10_nm_film_percent": 25, "width_of_hyperbolic_range_eV": 0.0, "absorption_of_a_small_sphere_in_water_um2_per_um3": {"400 to 700 nm": 16, "700 to 1350 nm": 3.0}, "mean_interband_ε2_from_800_to_2500_nm": 62}, "ground_state": {"method": "r²SCAN", "program": "dft", "energy_above_hull_meV_per_atom": 110, "magnetic_order": "none"}, "notes_on_the_results": {"notes": ["The free electrons' plasma energy is 5.85 eV (5.8 across c and 6.0 along c). With the transitions between bands, the lowest plasmon lies at 13.35 eV, where the mean ε₁ rises through zero and ε₂, with the free electrons' part, is 0.17.", "Up to 8 eV, the mean ε₂ of the transitions between bands has a local peak of 17 at 3.2 eV. It is already over 1 at 0.3 eV, the lowest energy that is looked at, so no onset is given. A clear window, in which it stays under 1 just above the plasmon, is looked for only where the plasmon lies under 5 eV.", "At 633 nm, depending on the polarisation, it reflects 67% across c and 75% along c, a contrast of 7 points by the unrounded values.", "Between 0.5 and 5 eV, a small sphere of it in water absorbs with its most prominent peak at 2.84 eV, where its cross-section for each volume is 23 μm² per μm³ and ε is −2.5 + 12i for the polarisation that absorbs most. By 5 eV that cross-section has risen further, to 56. The sphere's plasmon needs ε₁ near −3.5 and a small ε₂.", "From 3.09 eV to 3.23 eV, ε₁ is negative for one polarisation and positive for another. But to count as hyperbolic it has to be larger in size than ε₂ in both, and no such range is 0.05 eV wide. Within that stretch it comes nearest at 3.16 eV, where ε is 0.39 + 14i across c and −11 + 23i along c."]}, "run_times": {"this_property": ["r²SCAN single point with independent-particle optics (4 atoms, 640 k-points, 320-point k-mesh for the optics, 61 bands, k·p interpolation between the k-points): 31 s on 4 vCPUs (Intel Xeon)."]}}